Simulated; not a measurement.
{"material": "Ag(111) on KBr(001) (rock salt structure)", "family": "metal films on oxides and halides", "design": {"metal": "Ag(111)", "substrate": "KBr(001)"}, "interface": "Ag(111) on KBr(001) (rock salt structure)", "metal_structure": "fcc", "model": "A clean film on a clean face, at 0 K. It is strained to a common cell with at least six of its atoms to a layer, and never to a smaller one or a multiple of that, even where the two lattices match, so it usually meets the face at many different sites. The work of adhesion is the work to part them, or twice the metal's surface energy if that is less. The contact angle follows from it by the Young–Dupré equation.", "method": "r²SCAN+rVV10 with PAW, in the DFT code. The learned potential PET-MAD searched for the face's reconstruction and the film's placing, and DFT relaxed the lowest that it found, with the ceramic's lower half held and the film's outer layers rigid. There is no dipole correction. Each material's crystal, the ceramic's surface energy and the metal's were calculated once beforehand, and aren't among this design's timed runs. The crystals are from the DFT code, and a surface energy whose method isn't given above is from the DFT code.", "check_against_measurements": {"summary": "The work of adhesion was compared with published wetting, mostly read at second hand (Harding 1970, Ogino 1973, Li 1992, Gladkikh 2015, and others). Nearly all is of liquid drops, whose works were divided by 0.78, the median ratio of the liquids' measured tensions to the calculated surface energies. On 46 pairs, changes were 0.73 J/m² off, against 0.84 for predicting none, but changes of substrate alone were no better than predicting none, and Fe, Co and Ni on silica came out about 1 J/m² too low. So the least change is supported only for a change of metal. A single contact angle, fitted to all pairs, does better, at 0.60. Pairs that reacted in the laboratory were left out, though some are allowed here, such as Ti on MgO. The angle was not scored, and the height and the barrier are unchecked. Three pairs that were found later, on Y₂O₃ and BaTiO₃, were missed by 0.4 to 0.6 J/m², and leave those figures nearly as they are. Only 16 of the listed crystals were compared, so the rest are unchecked, as are films of Sb, Bi and compounds.", "properties": {"work of adhesion": {"bar": "missed, with an error in a change of 0.73 J/m² where at most 0.45 was allowed, and 73% of signs right where 80% were needed", "least_change_taken_as_resolved": "0.8 J/m²"}}, "failed": {"a work of adhesion's change between two substrates": "an error in a change of 0.68 J/m², against a bar of 0.45 and 0.60 for predicting no change"}}, "work_of_adhesion_J_per_m2": 0.39, "work_to_part_J_per_m2": 0.39, "work_to_part_before_sides_relax_J_per_m2": 0.4, "work_to_part_by_PET_MAD_J_per_m2": 0.13, "given_back_as_sides_relax_J_per_m2": {"film": 0.01, "ceramic": 0.0}, "contact_angle_degrees": 133, "metal_surface_energy_J_per_m2": 1.24, "ceramic_surface_energy_mean_of_both_faces_J_per_m2": 0.19, "first_layer_above_highest_ceramic_atom_angstrom": 3.12, "first_layer_to_nearest_ceramic_atom": {"Ag–Br": {"least_angstrom": 3.05, "mean_angstrom": 3.63, "film_atoms": 15, "film_atoms_near_the_least": 5, "near_means_within_angstrom": 0.35}, "Ag–K": {"least_angstrom": 3.32, "mean_angstrom": 3.73, "film_atoms": 15, "film_atoms_near_the_least": 8, "near_means_within_angstrom": 0.35}}, "in_the_top_angstrom_of_a_cell_of_the_bare_face": "1 Br and 1 K", "area_angstrom2": 106.8, "film_principal_strains": [0.0144, -0.0239], "angle_as_laid_between_film_shortest_in_plane_bond_and_face_shortest_repeat_degrees": 12.5, "k_mesh": [3, 3, 1], "electron_barrier_with_HSE06_edges_eV": 2.39, "ceramic_HSE06_gap_on_its_mesh_eV": 5.69, "barrier_range_over_the_middle_atoms_eV": 0.02, "barrier_definition": "The bulk's HSE06 conduction edge, lined up on the electrostatic potential at the slab's middle atoms, less the slab's r²SCAN+rVV10 Fermi level. The range is the span of those atoms' line-ups. That span is between single sites of a thin, relaxed slab, and isn't the mean's error. In 173 test designs the innermost atoms alone moved the mean by at most about 0.25 eV.", "crystals": ["KBr is indexed in Fm-3m, with a = 6.537 Å, as DFT relaxed it. It started from the Crystallography Open Database's entry 9008650, which PET-MAD relaxed first."], "structure_relaxed_by_PET_MAD": {"cell_angstrom": [[4.622, 9.244, 0.0], [-9.244, 4.622, 0.0], [0.0, 0.0, 28.092]], "elements": ["Br", "Br", "Br", "Br", "Br", "K", "K", "K", "K", "K", "Br", "Br", "Br", "Br", "Br", "K", "K", "K", "K", "K", "Br", "Br", "Br", "Br", "Br", "K", "K", "K", "K", "K", "Ag", "Ag", "Ag", "Ag", "Ag", "Ag", "Ag", "Ag", "Ag", "Ag", "Ag", "Ag", "Ag", "Ag", "Ag", "Ag", "Ag", "Ag", "Ag", "Ag", "Ag", "Ag", "Ag", "Ag", "Ag", "Ag", "Ag", "Ag", "Ag", "Ag", "Ag", "Ag", "Ag", "Ag", "Ag", "Ag", "Ag", "Ag", "Ag", "Ag", "Ag", "Ag", "Ag", "Ag", "Ag", "Ag", "Ag", "Ag", "Ag", "Ag", "Ag", "Ag", "Ag", "Ag", "Ag", "Ag", "Ag", "Ag", "Ag", "Ag"], "positions_angstrom": [[-2.311, 6.929, 5.5], [-2.311, 11.551, 5.5], [-6.933, 6.929, 5.5], [2.312, 6.929, 5.5], [-2.311, 2.307, 5.5], [-4.62, 4.617, 5.517], [-4.62, 9.239, 5.517], [-4.62, 13.861, 5.517], [0.002, 4.617, 5.517], [0.002, 9.239, 5.517], [-4.622, 4.622, 8.8], [-4.622, 9.244, 8.8], [0.0, 0.0, 8.8], [-0.0, 4.622, 8.8], [-0.0, 9.244, 8.8], [-2.311, 6.933, 8.8], [-2.311, 11.555, 8.8], [-6.933, 6.933, 8.8], [2.311, 6.933, 8.8], [-2.311, 2.311, 8.8], [-2.311, 6.95, 12.16], [-2.31, 11.535, 12.13], [-6.945, 6.932, 12.099], [2.313, 6.927, 12.165], [-2.335, 2.309, 12.111], [-4.635, 4.623, 12.088], [-4.632, 9.236, 12.097], [-9.241, 4.622, 12.091], [-0.015, 4.604, 12.09], [0.004, 9.243, 12.086], [-1.124, 13.348, 15.49], [-1.751, 10.576, 15.368], [2.263, 17.038, 15.335], [1.645, 14.266, 15.471], [-3.282, 15.193, 15.423], [-3.903, 12.423, 15.463], [-4.516, 9.646, 15.524], [-0.508, 16.116, 15.444], [-5.435, 17.045, 15.464], [-6.058, 14.273, 15.476], [-6.675, 11.498, 15.293], [-2.665, 17.969, 15.452], [1.033, 11.494, 15.386], [-8.832, 13.352, 15.516], [-4.821, 19.816, 15.486], [0.015, 14.531, 17.868], [-0.599, 11.743, 17.829], [-1.238, 8.978, 17.827], [2.79, 15.464, 17.849], [-2.138, 16.382, 17.848], [-2.76, 13.612, 17.859], [-3.359, 10.842, 17.861], [0.64, 17.296, 17.847], [-4.3, 18.226, 17.864], [-4.909, 15.453, 17.856], [-5.544, 12.667, 17.828], [-1.533, 19.161, 17.847], [-7.076, 17.301, 17.848], [-7.685, 14.542, 17.866], [-8.288, 11.758, 17.848], [1.16, 15.714, 20.24], [0.544, 12.94, 20.24], [-0.072, 10.167, 20.24], [-0.688, 7.394, 20.24], [-0.997, 17.562, 20.24], [-1.613, 14.789, 20.24], [-2.229, 12.016, 20.24], [-2.846, 9.243, 20.24], [-3.154, 19.411, 20.24], [-3.77, 16.638, 20.24], [-4.386, 13.865, 20.24], [-5.002, 11.092, 20.24], [-5.927, 18.487, 20.24], [-6.543, 15.714, 20.24], [-7.159, 12.94, 20.24], [-1.099, 13.249, 22.592], [-1.716, 10.475, 22.592], [2.29, 16.946, 22.592], [1.674, 14.173, 22.592], [-3.256, 15.097, 22.592], [-3.873, 12.324, 22.592], [-4.489, 9.551, 22.592], [-0.483, 16.022, 22.592], [-5.413, 16.946, 22.592], [-6.03, 14.173, 22.592], [-6.646, 11.4, 22.592], [-2.64, 17.871, 22.592], [1.058, 11.4, 22.592], [-8.803, 13.249, 22.592], [-4.797, 19.72, 22.592]]}, "structure_relaxed_by_DFT": {"cell_angstrom": [[4.622, 9.244, 0.0], [-9.244, 4.622, 0.0], [0.0, 0.0, 28.092]], "elements": ["Br", "Br", "Br", "Br", "Br", "K", "K", "K", "K", "K", "Br", "Br", "Br", "Br", "Br", "K", "K", "K", "K", "K", "Br", "Br", "Br", "Br", "Br", "K", "K", "K", "K", "K", "Ag", "Ag", "Ag", "Ag", "Ag", "Ag", "Ag", "Ag", "Ag", "Ag", "Ag", "Ag", "Ag", "Ag", "Ag", "Ag", "Ag", "Ag", "Ag", "Ag", "Ag", "Ag", "Ag", "Ag", "Ag", "Ag", "Ag", "Ag", "Ag", "Ag", "Ag", "Ag", "Ag", "Ag", "Ag", "Ag", "Ag", "Ag", "Ag", "Ag", "Ag", "Ag", "Ag", "Ag", "Ag", "Ag", "Ag", "Ag", "Ag", "Ag", "Ag", "Ag", "Ag", "Ag", "Ag", "Ag", "Ag", "Ag", "Ag", "Ag"], "positions_angstrom": [[-2.311, 6.929, 5.5], [-2.311, 11.551, 5.5], [-6.933, 6.929, 5.5], [2.312, 6.929, 5.5], [-2.311, 2.307, 5.5], [-4.62, 4.617, 5.517], [-4.62, 9.239, 5.517], [-4.62, 13.861, 5.517], [0.002, 4.617, 5.517], [0.002, 9.239, 5.517], [-4.622, 4.622, 8.8], [-4.622, 9.244, 8.8], [0.0, 0.0, 8.8], [0.0, 4.622, 8.8], [0.0, 9.244, 8.8], [-2.311, 6.933, 8.8], [-2.311, 11.555, 8.8], [-6.933, 6.933, 8.8], [2.311, 6.933, 8.8], [-2.311, 2.311, 8.8], [-2.312, 6.945, 12.113], [-2.311, 11.541, 12.128], [-6.942, 6.93, 12.121], [2.316, 6.929, 12.095], [-2.324, 2.312, 12.121], [-4.626, 4.624, 12.041], [-4.628, 9.236, 12.038], [-9.246, 4.621, 12.038], [-0.006, 4.62, 12.042], [0.001, 9.244, 12.034], [-1.127, 13.368, 15.293], [-1.752, 10.59, 15.187], [2.257, 17.06, 15.167], [1.635, 14.284, 15.269], [-3.293, 15.206, 15.225], [-3.906, 12.44, 15.263], [-4.523, 9.665, 15.331], [-0.514, 16.137, 15.244], [-5.441, 17.065, 15.26], [-6.061, 14.287, 15.276], [-6.681, 11.514, 15.138], [-2.676, 17.986, 15.249], [1.026, 11.51, 15.2], [-8.837, 13.367, 15.321], [-4.829, 19.832, 15.29], [0.015, 14.541, 17.624], [-0.601, 11.75, 17.596], [-1.241, 8.986, 17.596], [2.786, 15.469, 17.614], [-2.142, 16.387, 17.609], [-2.759, 13.618, 17.618], [-3.36, 10.853, 17.621], [0.639, 17.303, 17.61], [-4.299, 18.232, 17.62], [-4.91, 15.462, 17.614], [-5.545, 12.671, 17.596], [-1.539, 19.165, 17.611], [-7.076, 17.308, 17.609], [-7.681, 14.551, 17.625], [-8.292, 11.767, 17.614], [1.167, 15.701, 19.97], [0.551, 12.928, 19.97], [-0.065, 10.155, 19.97], [-0.682, 7.382, 19.97], [-0.99, 17.55, 19.97], [-1.606, 14.777, 19.97], [-2.222, 12.004, 19.97], [-2.839, 9.23, 19.97], [-3.147, 19.399, 19.97], [-3.763, 16.626, 19.97], [-4.379, 13.852, 19.97], [-4.996, 11.079, 19.97], [-5.92, 18.475, 19.97], [-6.536, 15.701, 19.97], [-7.153, 12.928, 19.97], [-1.092, 13.236, 22.322], [-1.709, 10.463, 22.322], [2.297, 16.934, 22.322], [1.681, 14.161, 22.322], [-3.25, 15.085, 22.322], [-3.866, 12.312, 22.322], [-4.482, 9.538, 22.322], [-0.476, 16.009, 22.322], [-5.406, 16.934, 22.322], [-6.023, 14.161, 22.322], [-6.639, 11.387, 22.322], [-2.633, 17.858, 22.322], [1.064, 11.387, 22.322], [-8.796, 13.236, 22.322], [-4.79, 19.707, 22.322]]}, "run_times": ["search of a film's placings with PET-MAD (90 atoms): 37 s on 16 vCPUs (Intel Xeon).", "r²SCAN+rVV10 relaxation of a slab, 5 runs (30 to 90 atoms): 33 to 203 s each on 16 vCPUs (AMD EPYC, Intel Xeon).", "r²SCAN+rVV10 relaxation of a joined cell (90 atoms): 368 s on 16 vCPUs (Intel Xeon).", "r²SCAN+rVV10 relaxation of a bare slab, 2 runs (30 atoms): 31 to 40 s each on 16 vCPUs (AMD EPYC).", "r²SCAN+rVV10 relaxation of a bare film in the DFT code, 2 runs (60 atoms): 124 to 413 s each on 16 vCPUs (AMD EPYC, Intel Xeon).", "r²SCAN+rVV10 single point of a crystal (2 atoms): 4 s on 16 vCPUs (AMD EPYC).", "HSE06 single point of a crystal (2 atoms): 5 s on 16 vCPUs (AMD EPYC).", "r²SCAN+rVV10 single point of a joined cell (90 atoms): 82 s on 16 vCPUs (Intel Xeon)."]}